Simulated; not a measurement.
{"formula": "Cu2MnAl", "space_group": "Fm-3m", "property": "surface energy and work function", "of": {"face": "(1 0 0)", "terminations": ["2 Cu, with MnAl at 1.48 Å beneath it as cut", "MnAl, with 2 Cu at 1.48 Å beneath it as cut"]}, "method": {"name": "r²SCAN on a slab", "program": "dft", "known_error": "In our r²SCAN tests on four faces of Fe and Ni, work functions were 0.25 to 1.0 eV too low, and Fe's mean surface energy matched measurement; other magnets' are untested."}, "notes": ["Those differ slightly, which adds to the error of any difference between the runs, and can by itself fail a check.", "The slab was started in the crystal's magnetic order, and no other was tried at the face.", "The surface stress is rough: in our test on one face of a metal, it went from 0.8 to 1.9 N/m with the mesh and the thickness.", "The moments are sizes, for each element's outermost atoms, however deep those lie. Each is within a sphere whose radius is about 0.4 of its atom's shortest bond, so a change in that bond at the face changes the value by that alone.", "The cut breaks 22.9 Cu–Al (2.56 Å), 22.9 Cu–Mn (2.56 Å), 11.5 Cu–Cu (2.95 Å) and 11.5 Mn–Al (2.95 Å) bonds per nm², for the two new faces together.", "The slab's two sides differ, so its energy and stress are their means, and any pair of numbers is in the order of the terminations.", "The slab is bare and stoichiometric. A learned potential (PET-OMat) chose its cut and starting positions, from which r²SCAN relaxed it, with its middle held. A reconstruction may have been missed, and no other thickness was tried.", "The remaining notes are on the crystal's structure and ground state.", "r²SCAN can give a metal moments that are too large, or that the real one lacks, and can choose the wrong order."], "values": {"mean_surface_energy_J_per_m2": 1.86, "work_function_eV": [4.42, 4.19], "mean_tensile_surface_stress_averaged_over_directions_N_per_m": 2.8, "outer_atoms_move_out_from_slab_middle_A": [{"Cu": -0.02}, {"Mn": 0.1, "Al": -0.03}], "moment_within_spheres_of_topmost_atoms_μB": [{"Mn": 3.78}, {"Mn": 4.11}], "their_moment_within_spheres_in_the_crystal_μB": [{"Mn": 3.73}, {"Mn": 3.73}]}, "structure": {"cell": {"a": 5.907}, "sites": [["Cu", "8c", 0.25, 0.25, 0.25], ["Mn", "4a", 0, 0, 0], ["Al", "4b", 0.5, 0.5, 0.5]], "relaxed_in": "r²SCAN", "starting_structure": "a measured one from the Crystallography Open Database", "slab": {"atoms": 16, "thickness_A": 11.8, "surface_cell": {"a": 4.18, "b": 4.18, "gamma": 90.0}}}, "ground_state": {"method": "r²SCAN", "program": "dft", "energy_above_hull_meV_per_atom": 0, "magnetic_order": "ferromagnetic"}, "notes_on_the_results": {"notes": ["Another cut of this face gives 1.94 J/m²."]}, "run_times": {"this_property": ["The learned potential PET-OMat, first guess at the structure, which DFT may not use (4 atoms): 6 s on 4 vCPUs (AMD EPYC).", "The learned potential PET-OMat, screening and relaxations of candidate slabs, 3 runs (at most 96 atoms): from 20 s (1 face) to 90 s (7 faces) on 16 vCPUs, summing to 2.3 min.", "r²SCAN relaxation in a fixed cell, 6 runs (spin-polarised, cell with vacuum): from 20 s (12 atoms, 81 k-points, 4 steps) to 2.5 min (24 atoms, 45 k-points, 5 steps) on 16 vCPUs (AMD EPYC), summing to 5.8 min.", "r²SCAN single point, 7 runs (spin-polarised): from 18 s (12 atoms, 169 k-points, cell with vacuum) to 2.2 min (24 atoms, 104 k-points, cell with vacuum) on 16 vCPUs (AMD EPYC), summing to 8.2 min.", "r²SCAN single point, 3 runs (4 atoms, spin-polarised): from 52 s (3,380 k-points) to 1.7 min (4,160 k-points) on 4 vCPUs, summing to 3.6 min.", "r²SCAN single point (16 atoms, 169 k-points, spin-polarised, cell with vacuum): 58 s on 16 vCPUs (AMD EPYC).", "Together these used 4.9 vCPU-hours.", "These runs were for 6 cuts of its faces together."]}}